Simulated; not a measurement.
{"formula": "Y3AsP2", "space_group": "I4/mmm", "property": "orbital make-up of the electronic states", "method": {"name": "r²SCAN, with Löwdin's projections of the states", "program": "our DFT code", "known_error": "In our tests on 61 crystals, our DFT code and VASP agreed within 0.05 eV on a centre and 1 point on a share nine times in ten, but another choice of orbitals often changes a share by 10 to 60% of itself, and typically moves a centre by 0.1 eV, or by 0.3 for an early metal's d and 0.7 for a metal's p."}, "notes": ["Our DFT code projects the states on free atoms' orbitals, made orthogonal by Löwdin's method, and our own script averages over energy, so counts and shares are approximate.", "A shell's centre is the mean energy of the middle 80% of its filled states, over all its element's atoms, and its marks are the means around their 10% and 90% points. Its count includes its share of the bonds, so a formally empty shell has one too.", "Energies are from the Fermi level, and states are counted down to −17 eV. A shell may have gaps between its marks, so its centre is a mean and needn't be a level. Weight in a distant band can pull a mark far out, and the centre too.", "Densities of states are of both spins, and are converged to about 5%, except beside narrow peaks and in dips. Those at the Fermi level are averaged over about 0.1 eV, so beside a steep edge they take in its tail.", "The rest of the states lies in shells that aren't named, such as most elements' outer s, or in no orbital, as between the atoms. Most metals' empty p shells aren't projected on, so their neighbours' counts and shares take in part of that weight.", "The d shell of Y is wide enough to take in part of the neighbours' states, so its weight in the filled states and at the Fermi level can be too high."], "values": {"filled_shells": {"Y 4d": {"electrons_per_atom": 1.9, "centre_eV": null, "lower_mark_eV": null, "upper_mark_eV": -1.3}, "As 4s": {"electrons_per_atom": 1.5, "centre_eV": -10.32, "lower_mark_eV": -10.8, "upper_mark_eV": -9.6}, "As 4p": {"electrons_per_atom": 4.0, "centre_eV": -2.19, "lower_mark_eV": -3.5, "upper_mark_eV": -1.1}, "P 3p": {"electrons_per_atom": 4.0, "centre_eV": -2.23, "lower_mark_eV": -3.5, "upper_mark_eV": -1.2}}, "states_at_the_fermi_level_per_eV_per_atom": 0.075, "mean_states_per_eV_per_atom_in_ranges_from_the_fermi_level": {"−1.5 to 0 eV": 0.36, "−0.3 to 0 eV": 0.069, "0 to 0.3 eV": 0.069, "0 to 1.5 eV": 0.16}, "shares_at_the_fermi_level_percent": {"Y 4d": 49, "P 3p": 29, "As 4p": 19, "the rest": 3}, "states_at_the_fermi_level_per_eV_per_atom_of_its_element": {"Y 4d": 0.074, "As 4s": 0.0, "As 4p": 0.087, "P 3p": 0.066}}, "structure": {"cell": {"a": 4.053, "c": 17.188}, "sites": [["Y", "2a", 0, 0, 0], ["Y", "4e", 0, 0, 0.3311], ["As", "2b", 0, 0, 0.5], ["P", "4e", 0, 0, 0.1667]], "relaxed_in": "r²SCAN", "starting_structure": "a calculated one from the Alexandria database"}, "ground_state": {"method": "r²SCAN", "program": "our DFT code", "energy_above_hull_meV_per_atom": 6, "magnetic_order": "none"}, "notes_on_the_results": {"notes": ["Part of Y 4d lies far down, among the s bands, which pull its lower mark down to −8.9 eV, and can pull its centre too, which comes out at −2.83 eV, so neither is given as a value.", "Within 1.5 eV of the Fermi level the density of states, per eV and atom and averaged over about 0.1 eV, is highest (0.95) at the lower end of that range. Within 1.5 eV of the Fermi level it is lowest (0.066) at −0.05 eV."]}, "run_times": {"this_property": ["Our DFT code, r²SCAN single point with density of states (6 atoms, 9×9×9 k-mesh, 17×17×17 k-mesh for the density of states): 12 s on 16 vCPUs (AMD EPYC)."]}}